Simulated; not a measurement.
{"formula": "Pd6InBi", "space_group": "P4/mmm", "property": "electric field gradients and quadrupole couplings", "method": {"name": "r²SCAN", "program": "our DFT code", "known_error": "In our tests on 74 crystals, 83 quadrupole couplings of various elements lay typically 10% from the measured ones, and within 25% four times in five, though small ones can be far off."}, "notes": ["The gradients are for atoms at rest. Vzz is the tensor's principal value of largest size. A coupling is the size of eQVzz/h, for the isotope's tabulated quadrupole moment Q (Stone, IAEA, INDC(NDS)-0833, 2021, and for Bi arXiv:2503.19488). A site's number counts its element's sites in the structure's order. The gradients are calculated with harder PAW data than usual, which can change the gradients at elements other than Bi by about a tenth.", "Spin–orbit coupling is left out, which can move the gradients at and beside In and Bi. In our tests it moved some heavy elements' by next to nothing, and Bi's in Bi₂Se₃ by over half."], "caution": "Some of these results are doubtful; see the notes after them.", "values": {"sites": {"Pd1": {"Vzz_1e21_V_per_m2": -5.75, "asymmetry": 0.0, "isotope": "105Pd", "quadrupole_coupling_size_MHz": 91.8, "highest_NQR_line_MHz": 27.5}, "Pd2": {"Vzz_1e21_V_per_m2": -10.2, "asymmetry": 0.0, "isotope": "105Pd", "quadrupole_coupling_size_MHz": 163, "highest_NQR_line_MHz": 48.8}, "Pd3": {"Vzz_1e21_V_per_m2": -7.45, "asymmetry": 0.06, "isotope": "105Pd", "quadrupole_coupling_size_MHz": 119, "highest_NQR_line_MHz": 35.7}, "In": {"Vzz_1e21_V_per_m2": 0.35, "asymmetry": 0.0, "isotope": "115In", "quadrupole_coupling_size_MHz": 6.48, "highest_NQR_line_MHz": 1.08}, "Bi": {"Vzz_1e21_V_per_m2": 2.05, "asymmetry": 0.0, "Vzz_axis": "along c", "isotope": "209Bi", "quadrupole_coupling_size_MHz": 20.9, "highest_NQR_line_MHz": 3.48}}}, "structure": {"cell": {"a": 4.043, "c": 8.1}, "sites": [["Pd", "1a", 0, 0, 0], ["Pd", "1b", 0, 0, 0.5], ["Pd", "4i", 0, 0.5, 0.2443], ["In", "1c", 0.5, 0.5, 0], ["Bi", "1d", 0.5, 0.5, 0.5]], "relaxed_in": "r²SCAN", "starting_structure": "a calculated one from the Alexandria database"}, "ground_state": {"method": "r²SCAN", "program": "our DFT code", "energy_above_hull_meV_per_atom": 0, "magnetic_order": "none"}, "notes_on_the_results": {"notes": ["At Bi, a coarser mesh of k-points changes the gradient by 13%.", "By Löwdin's projections, Bi's p orbital along the axis of Vzz holds 0.97 electrons, and the two across it 0.99 each on average. These counts move charge from anions to cations, so they compare only between sites with like neighbours, and to about 0.03 electron. In our tests an imbalance of under 0.2 electron followed the gradient poorly.", "The gradient at Pd1, Pd2 and Pd3 is what is left of large parts that cancel. In our repeats of gradients over 0.3 × 10²¹ V/m² that passed our other checks, our DFT code's and VASP's sizes differed by over a quarter at 3 of 36 sites of Pd and 12 of 55 of Pt.", "At Pd1, Pd2, Pd3 and In, a coarser mesh of k-points may change the gradient by up to a quarter, or by 0.04 × 10²¹ V/m² where it is small."]}, "run_times": {"this_property": ["Our DFT code, r²SCAN single point with electric field gradients (8 atoms, 2,744 k-points, 800 eV cutoff): 37 s on 16 vCPUs (AMD EPYC).", "Our DFT code, r²SCAN single point with electric field gradients (8 atoms, 1,440 k-points, 800 eV cutoff): 76 s on 4 vCPUs (AMD EPYC).", "Our DFT code, r²SCAN single point (8 atoms, 648 k-points): 19 s on 4 vCPUs (AMD EPYC).", "Together these used 16 vCPU-minutes."]}}